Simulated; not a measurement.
{"formula": "PdSn3", "space_group": "Cmce", "property": "surface energy and work function", "of": {"face": "(1 1 0)", "termination": "2 Sn, with Pd at 0.46 Å beneath it as cut"}, "method": {"name": "r²SCAN on a slab", "program": "dft", "known_error": "In our r²SCAN tests, work functions were 0.2 eV too low on average and up to 0.7 (37 faces of 16 crystals), and five elements' mean surface energies within 21% of measurement; compounds' are untested."}, "notes": ["The surface stress is rough: in our test on one face of a metal, it went from 0.8 to 1.9 N/m with the mesh and the thickness.", "The cut breaks 23.2 Sn–Sn (3.14 to 3.62 Å) and 13.2 Pd–Sn (2.80 to 2.85 Å) bonds per nm², for the two new faces together.", "The slab is bare and stoichiometric. A learned potential (PET-OMat) chose its cut and starting positions, from which r²SCAN relaxed it. A reconstruction may have been missed, and no other thickness was tried.", "The values leave out spin–orbit coupling.", "The remaining notes are on the crystal's structure and ground state.", "r²SCAN puts grey tin, the reference for Sn, about 0.1 eV per atom too far below white tin, the metal (against the real difference in Mehl et al., arXiv:2010.07168). So a metal's formation energy can be about 0.1 eV too high for each Sn atom, as our fit to measured intermetallics also finds, with a wide scatter. That changes its energy above the hull only where elemental Sn is a competing phase."], "structure": {"cell": {"a": 17.357, "b": 6.486, "c": 6.527}, "sites": [["Pd", "8d", 0.0854, 0, 0], ["Sn", "8f", 0, 0.161, 0.3385], ["Sn", "16g", 0.1681, 0.1694, 0.6719]], "relaxed_in": "r²SCAN", "starting_structure": "a measured one from the Crystallography Open Database", "slab": {"atoms": 32, "thickness_A": 12.2, "surface_cell": {"a": 6.53, "b": 9.26, "gamma": 90.0}}}, "values": {"surface_energy_J_per_m2": 0.57, "work_function_eV": 4.26, "tensile_surface_stress_averaged_over_directions_N_per_m": 0.0, "outer_atoms_move_out_from_slab_middle_A": {"Sn": {"least": -0.12, "greatest": 0.13}}}, "ground_state": {"method": "r²SCAN", "program": "dft", "energy_above_hull_meV_per_atom": 50, "magnetic_order": "none"}, "notes_on_the_results": {"notes": ["Another cut of this face gives 0.65 J/m²."]}, "run_times": {"this_property": ["The learned potential PET-OMat, first guess at the structure, which DFT may not use (16 atoms): 9 s on 4 vCPUs (Intel Xeon).", "The learned potential PET-OMat, screening and relaxations of candidate slabs, 3 runs (at most 112 atoms): from 81 s (1 face) to 4.9 min (14 faces) on 16 vCPUs (AMD EPYC), summing to 7.7 min.", "r²SCAN relaxation in a fixed cell, 6 runs (cell with vacuum): from 58 s (32 atoms, 36 k-points, 5 steps) to 2.4 min (64 atoms, 12 k-points, 7 steps) on 16 vCPUs (AMD EPYC), summing to 8.7 min.", "r²SCAN single point, 10 runs: from 26 s (16 atoms, 810 k-points) to 3.1 min (64 atoms, 30 k-points, cell with vacuum) on 16 vCPUs (AMD EPYC), summing to 12 min.", "Together these used 7.5 vCPU-hours.", "These runs were for 6 cuts of its faces together."]}}